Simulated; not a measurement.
{"formula": "Tb2Pt7In16", "space_group": "Cmmm", "property": "Bader charges", "method": {"name": "r²SCAN, with Bader's analysis of the density", "program": "our DFT code", "known_error": "In our tests on ten compounds of lanthanides with 4f in the core, our DFT code's charge on the lanthanide was 0.03 to 0.08 e higher than VASP's, and no other element's differed by more."}, "notes": ["Sites are numbered by element in the order of the structure's list, and are given only where an element's atoms differ by 0.05 e or more.", "A Bader charge is not an oxidation state: in a salt it's usually smaller, and in an alloy it also counts how the atoms share the space.", "Our own script averages the atoms' charges, and gives any maximum of the density on a bond between two like atoms of a non-metal or metalloid to those atoms.", "Electrons between the atoms, as in an electride, count as an atom's unless the density has a maximum there.", "The values leave out spin–orbit coupling.", "The remaining notes are on the crystal's structure and ground state.", "Tb is calculated as trivalent, with its 4f electrons held in the core, so their moment and levels are left out. Its PAW file is pslibrary's, regenerated with an added f projector that was set by agreement with VASP.", "The ground state's values with spin–orbit coupling are our DFT code's without it, plus the changes that VASP finds in r²SCAN, since our DFT code can't add it with our PAW files that hold 4f electrons in the core."], "values": {"mean_charges_e": {"Tb": 1.57, "Pt": -1.42, "In": 0.43}, "charges_of_unlike_sites_e": {"Pt1": -1.38, "Pt2": -1.34, "Pt3": -1.48, "In1": 0.51, "In2": -0.15, "In3": 0.43, "In4": 0.58, "In5": 0.51}, "mean_basin_volumes_Å3": {"Tb": 18.1, "Pt": 25.1, "In": 20.7}}, "structure": {"cell": {"a": 12.192, "b": 20.182, "c": 4.418}, "sites": [["Tb", "4g", 0.33, 0, 0], ["Pt", "2a", 0, 0, 0], ["Pt", "4i", 0, 0.2246, 0], ["Pt", "8q", 0.2245, 0.3911, 0.5], ["In", "4h", 0.1321, 0, 0.5], ["In", "4j", 0, 0.4271, 0.5], ["In", "8p", 0.1239, 0.3376, 0], ["In", "8p", 0.1299, 0.1131, 0], ["In", "8q", 0.1354, 0.2227, 0.5]], "relaxed_in": "r²SCAN", "starting_structure": "a calculated one from the Materials Project"}, "ground_state": {"method": "r²SCAN", "program": "our DFT code", "energy_above_hull_meV_per_atom": 12, "magnetic_order_without_4f_moments": "none"}, "run_times": {"this_property": ["Our DFT code, r²SCAN single point with Bader charges (25 atoms, 180 k-points): 51 s on 16 vCPUs (AMD EPYC)."]}}